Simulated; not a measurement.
{"formula": "RbLi6(BO3)2F", "space_group": "Pnma", "property": "surface energy and band edges", "of": {"face": "(1 0 0)", "termination": "Li4O2, with F at 0.21 Å beneath it as cut"}, "method": {"name": "r²SCAN on a slab, with HSE06 for the band edges that are marked so", "program": "dft", "known_error": "In our tests on ten faces, ionisation energies were on average 0.4 eV off in HSE06 and 0.8 in r²SCAN, and up to 1.1 and 1.7 too low (MgO), and seven faces' affinities 0.3 and 0.4 eV off on average, and up to 0.9 and 1.2; the surface energy is untested."}, "notes": ["The band edges are the crystal's own, and leave out the face's states in the gap.", "The cut breaks 19.7 Li–O (1.91 to 2.02 Å), 4.9 Rb–F (2.92 to 3.11 Å) and 4.9 Rb–O (3.20 Å) bonds per nm², for the two new faces together.", "The slab is bare and stoichiometric. A learned potential (PET-OMat) chose its cut and starting positions, from which r²SCAN relaxed it, with its middle held. A reconstruction may have been missed.", "The remaining notes are on the crystal's structure and ground state.", "The gap in r²SCAN is typically 20 to 30% too narrow, by our tests."], "caution": "Some of these results are doubtful; see the notes after them.", "values": {"surface_energy_J_per_m2": 0.79, "ionisation_energy_eV": 4.74, "electron_affinity_eV": -0.38, "ionisation_energy_hse06_eV": 5.58, "electron_affinity_hse06_eV": -0.63, "filled_surface_states_above_valence_top_eV": 0.27, "tensile_surface_stress_averaged_over_directions_N_per_m": 0.0, "outer_atoms_move_out_from_slab_middle_A": {"Li": {"least": -0.16, "greatest": 0.1}, "O": -0.4}}, "structure": {"cell": {"a": 8.427, "b": 15.972, "c": 5.08}, "sites": [["Rb", "4c", 0.1245, 0.25, 0.1127], ["Li", "8d", 0.0729, 0.0579, 0.8636], ["Li", "8d", 0.2001, 0.0372, 0.2981], ["Li", "8d", 0.2135, 0.6391, 0.1176], ["B", "8d", 0.0704, 0.587, 0.5946], ["O", "8d", 0.071, 0.1055, 0.5229], ["O", "8d", 0.0776, 0.5713, 0.8642], ["O", "8d", 0.2096, 0.5773, 0.4518], ["F", "4c", 0.3171, 0.25, 0.5907]], "relaxed_in": "r²SCAN", "starting_structure": "a measured one from the Crystallography Open Database", "slab": {"atoms": 192, "thickness_A": 25.3, "surface_cell": {"a": 5.08, "b": 15.97, "gamma": 90.0}}}, "ground_state": {"method": "r²SCAN", "program": "dft", "energy_above_hull_meV_per_atom": 5, "magnetic_order": "none"}, "notes_on_the_results": {"notes": ["Relaxing moves Li atoms by up to 1.1 Å, so the values are of a face that has rearranged, and may no longer end as it was cut.", "The slab's lowest empty level lies 1.0 eV below the crystal's conduction band. It isn't counted as a state of the face, since it is bound by under 0.7 eV, if at all, and so probably spreads into the vacuum."]}, "run_times": {"this_property": ["The learned potential PET-OMat, first guess at the structure, which DFT may not use (64 atoms): 20 s on 4 vCPUs (AMD EPYC).", "The learned potential PET-OMat, screening and relaxations of candidate slabs, 5 runs: from 9 s (at most 128 atoms) to 25 min (at most 200 atoms, 9 faces) on 16 vCPUs, summing to 50 min.", "r²SCAN single point, 16 runs: from 10 s (64 atoms, 24 k-points) to 3.1 min (320 atoms, 3 k-points, cell with vacuum) on 16 vCPUs, summing to 17 min.", "r²SCAN relaxation in a fixed cell, 8 runs (cell with vacuum): from 24 s (64 atoms, 8 k-points, 4 steps) to 3.6 min (192 atoms, 8 k-points, 7 steps) on 16 vCPUs, summing to 14 min.", "r²SCAN single point with band energies, 5 runs: from 16 s (64 atoms, 18 k-points, bands at 1 k-point) to 8.7 min (320 atoms, 3 k-points, bands at 11 k-points, cell with vacuum) on 16 vCPUs, summing to 19 min.", "r²SCAN single point with band energies (64 atoms, 8 k-points, bands at 1 k-point): 19 s on 4 vCPUs (Intel Xeon).", "HSE06 single point with band energies (64 atoms, 8 k-points, bands at 1 k-point): 95 s on 16 vCPUs (Intel Xeon).", "HSE06 single point, 4 runs (cell with vacuum): from 97 s (64 atoms, 6 k-points) to 8.6 min (192 atoms, 2 k-points) on 16 vCPUs, summing to 20 min.", "Together these used 33 vCPU-hours.", "These runs were for 4 cuts of its faces together."]}}